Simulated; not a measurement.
{"formula": "FrFe2Br8", "space_group": "C2/m", "property": "magnetic ground state among collinear orders", "method": {"name": "r²SCAN+U+rVV10 (U = 2.5 eV on Fe)", "program": "dft", "known_error": "On oxides and halides with a U in our tests, it told rightly whether a magnet has a net moment or is an antiferromagnet in 158 of 184, missed measured ordered moments by 0.3 μB on average, and gave an order to 10 of 11 that really have none."}, "notes": ["The moments are spins alone, and a site's is that within a sphere whose radius is about 0.4 of its atom's shortest bond.", "A label such as Br1 counts that element's sites, in the structure's order.", "The values with spin–orbit coupling rest on a further run, with no atom moved and the spins started along c. All the others leave it out.", "Nearly all the compounds of Fr from which the hull is built are copies of like elements' compounds, so a missing competing phase is likelier than usual."], "caution": "Some of these results are doubtful; see the notes after them.", "structure": {"cell": {"a": 13.726, "b": 6.685, "c": 9.289, "beta": 112.19}, "sites": [["Fr", "2a", 0, 0, 0], ["Fe", "4i", 0.1989, 0, 0.6694], ["Br", "4i", 0.182, 0, 0.4117], ["Br", "4i", 0.3751, 0, 0.8411], ["Br", "8j", 0.1061, 0.2634, 0.7281]], "relaxed_in": "r²SCAN+U+rVV10 (U = 2.5 eV on Fe)", "starting_structure": "a guess, made by putting other elements into another crystal's structure, with its cell estimated from like compounds, by learned potentials and a fit to DFT's volumes"}, "values": {"magnetic_order": "antiferromagnetic", "kind_of_order_is_decided_in_this_method": true, "net_moment_μB_per_formula_unit": 0.0, "site_moments_μB": {"Fe": [3.82, -3.82], "Br1": [0.13, -0.13], "Br2": [0.13, -0.13]}, "with_spin_orbit": {"sizes_of_spin_moments_μB": {"Fe": 3.82}}, "without_it_on_the_same_k_points": {"sizes_of_spin_moments_μB": {"Fe": 3.82}}, "list_of_orders": [{"order": "the ground state's order (spins opposed in none of the Fe–Fe pairs at 5.13 Å, all at 5.19 Å and none at 6.66 Å)", "energy_meV_per_magnetic_atom": -8.1}, {"order": "spins opposed in all of the Fe–Fe pairs at 5.13 Å, all at 5.19 Å and all at 6.66 Å", "energy_meV_per_magnetic_atom": -6.1}, {"order": "spins opposed in all of the Fe–Fe pairs at 5.13 Å, none at 5.19 Å and none at 6.66 Å", "energy_meV_per_magnetic_atom": -5.8}, {"order": "spins opposed in none of the Fe–Fe pairs at 5.13 Å, none at 5.19 Å and all at 6.66 Å", "energy_meV_per_magnetic_atom": -5.6}, {"order": "parallel spins", "energy_meV_per_magnetic_atom": 0}]}, "ground_state": {"method": "r²SCAN+U+rVV10", "program": "dft", "energy_above_hull_meV_per_atom": 98}, "notes_on_the_results": {"notes": ["By their coarse meshes of k-points, the list's energies can be several meV off.", "The crystal's relaxation moved far from the starting structure.", "Spins are parallel out to 5.14 Å, and opposed in all of the Fe–Fe pairs at 5.17 Å and in none at 6.66 Å. The spins form (101) layers 1.4 to 1.6 Å apart, two up and two down.", "This is the lowest state found from 11 collinear starts. The list's distances and energies, per Fe, are from rougher runs with fewer k-points, on the structure relaxed from parallel spins. With the two compared states relaxed and with the full k-points, this state lies 8.4 meV per Fe below parallel spins. The list leaves out further states, from −5.4 up.", "The electrons with a U may settle in several states, and this is the lowest that a search found in this cell.", "The ground state's Fermi level lies about 0.6 eV below a gap of about 1.2 eV, with 2 holes between them for every 22 atoms.", "The crystal comes out as a metal with its U, which suits insulators: a U favours moments, and an order of charges or orbitals that would open a gap can be missed.", "Spin–orbit coupling takes the ground state's density of states at the Fermi level from 0.12 to 0.15 per eV per atom."]}}